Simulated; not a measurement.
{"formula": "Rb6MgBr8", "space_group": "Fm-3m", "property": "Bader charges", "method": {"name": "r²SCAN+rVV10, with Bader's analysis of the density", "program": "our DFT code", "known_error": "In our tests on over 100 crystals, our DFT code's and VASP's mean charges of an element differed by 0.01 e in the median, and by about 0.3 e at most, in perchlorates, where our DFT code's match a calculation with all the electrons."}, "notes": ["A Bader charge is not an oxidation state: in a salt it's usually smaller, and in an alloy it also counts how the atoms share the space.", "Our own script averages the atoms' charges, and gives any maximum of the density on a bond between two like atoms of a non-metal or metalloid to those atoms.", "The remaining notes are on the crystal's structure and ground state.", "The gap of a halide in r²SCAN+rVV10 is typically 25 to 35% too narrow, by our tests."], "structure": {"cell": {"a": 13.46}, "sites": [["Rb", "24d", 0, 0.25, 0.25], ["Mg", "4a", 0, 0, 0], ["Br", "8c", 0.25, 0.25, 0.25], ["Br", "24e", 0.2033, 0, 0]], "relaxed_in": "r²SCAN+rVV10", "starting_structure": "a calculated one, made by putting other elements into a structure from the Materials Project or the Crystallography Open Database and relaxing it with the learned potential PET-OMat"}, "values": {"mean_charges_e": {"Rb": 0.84, "Mg": 1.72, "Br": -0.85}, "mean_basin_volumes_Å3": {"Rb": 28.9, "Mg": 6.3, "Br": 44.3}}, "ground_state": {"method": "r²SCAN+rVV10", "program": "our DFT code", "energy_above_hull_meV_per_atom": 37, "magnetic_order": "none"}, "notes_on_the_results": {"notes": ["The basins leave out 12% of the cell, where the density is under 0.001 electrons per bohr³."]}, "run_times": {"this_property": ["Our DFT code, r²SCAN+rVV10 single point with Bader charges (15 atoms, 4×4×4 k-mesh): 39 s on 4 vCPUs (Intel Xeon)."]}}